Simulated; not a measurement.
{"step": "SiI2CH2CHCH2* → CH2CHCH2* + SiI2*", "face": "NiSi₂(111)", "about": "Part of a network of reactions for the thermal atomic layer deposition of NiSi2 on itself. The slab was cut from the crystal at rev-vdW-DF2's lattice (a = 5.437 Å), and is 10.9 Å thick, with its lowest 50% of atoms held and Si outermost. In rev-vdW-DF2 it had the lowest surface energy of 18 endings of 9 low-index faces that aren't polar, each in its smallest cell, at chemical potentials midway between those of the film's equilibria with its two neighbouring solids. In rev-vdW-DF2's tests of this slab with Cl, CO and an adatom, a finer k-mesh than the energies' moved an energy of adsorption by up to 0.02 eV (2.5%), a wider cell (where the site was the same) by 0.009 eV (1.1%), and more held layers by 0.01 eV (1.2%), where the percentages are of those energies' mean size.", "method": "Plane-wave PAW DFT in our DFT code. rev-vdW-DF2 made the structures and vibrations, from starts that learned potentials proposed, and r²SCAN+rVV10, optB88-vdW and RPBE are single points on those structures. optB88-vdW is close kin to rev-vdW-DF2, so their agreement shows little, and RPBE has no dispersion, so it binds large fragments too weakly. A star marks what is adsorbed. Each fragment is alone in its cell on a clean face, where a film that grows is crowded and rough. Energies are electronic, with no zero-point energy unless they say so. The slab is Ni36Si72, with its lowest 54 atoms held, in a cell of 1.15 nm² by 27.5 Å, with a dipole correction. Its k-mesh is 2×2 shifted for structures and 3×3 shifted for energies, which are extrapolated from a Gaussian smearing of 0.2 eV. Each energy had a search for lower electronic states. rev-vdW-DF2's also tested for a magnet, and the other methods have spin only where it found one. Wavenumbers are with the slab held still, so by the reduced mass the stretch of a bond to one of its atoms is too low, by up to about half where that atom is much the lighter. Reactants and products are each at their lowest found, and apart, from runs that aren't among those timed here. Atoms count as bonded within 1.22 times the sum of their covalent radii plus 0.1 Å, and hollows of different stacking aren't told apart.", "search": "The learned potential PET-MAD began 18 scans and 40 guesses with the bonds half made, and refined the lowest, which it also tried at 24 other places. Another learned potential climbed from 32 copies of the lowest tops. DFT tried 3 of the lowest paths, and a lower one may exist. Moves between sites and conformers are taken to be faster than the step. One calculator jumped between all these structures, which is the likely cause of any warning on its trajectory's energy.", "known_errors": ["Against 15 barriers of small molecules on Ru, Rh, Ir and NiAl, derived from measurements (three are those of functionals that match molecular beams, one of them RPBE), the mean absolute error was 0.41 eV (46% of the mean size) in rev-vdW-DF2, 0.50 (55%) in r²SCAN+rVV10, 0.35 (39%) in optB88-vdW and 0.16 (18%) in RPBE. On average rev-vdW-DF2 put the 7 from the gas 0.56 eV (77%) too low, the 5 splittings on the surface 0.29 eV (31%) too low and the 3 recombinations 0.28 eV (22%) too high. In rev-vdW-DF2, 29 differences between them of over 0.2 eV (0.87 on average) were 58% off, and 86% had the right sign. So rev-vdW-DF2 missed our pass mark (0.2 eV and 25%, with differences under 50% off and 85% right in sign). RPBE met it. Trends between faces are barely tested. No measured case had a halogen, a precursor or a large ligand, or was on Mo or a silicide.", "A random 162 steps were searched again on PET-MAD alone, about three times as hard and from another seed. In rev-vdW-DF2 its top was over 0.1 eV lower (about 14% of a typical barrier) in 24, and that much higher in 11. Only 10 of the lower ones were converged saddles that lead to the products, and those were at most 0.5 eV lower.", "As a test of the program alone, VASP made r²SCAN+rVV10 single points on the same structures for 1099 steps of smaller fragments without spin. Its barriers differed from our DFT code's by a mean 0.004 eV (0.6% of their mean size), and by at most 0.03."], "outcome": "The top is a saddle that was converged on DFT's forces, with a negative curvature along its mode. DFT relaxations from its two sides gave the structures before and after it. Those could stop at 0.05 eV/Å, so either may be a shelf and no true minimum.", "top_above_the_reactants_eV": {"rev-vdW-DF2": 0.97, "r²SCAN+rVV10": 1.2, "optB88-vdW": 1.02, "RPBE": 1.03, "range": "0.23 eV, 22% of their mean size (0.23 eV without RPBE)"}, "rates": {"about": "By transition-state theory, at kT/h over the highest in free energy of the top and the two sides, with no tunnelling, diffusion or count of equivalent paths. Where two fragments meet, a constant is per site, and is to be multiplied by both coverages. The adsorbate's atoms vibrate harmonically on a rigid slab, with imaginary modes and those under 50 cm⁻¹ raised to that, which understates the entropy of what is loosely bound.", "°C": [200, 300, 400], "forward": {"rev-vdW-DF2_zero_point_change_to_the_top_eV": -0.05, "rev-vdW-DF2_prefactor_over_the_top_at_300_°C_per_s": "1.1e+14", "log10_rate_constant_per_s": {"rev-vdW-DF2": [4.1, 5.9, 7.2], "r²SCAN+rVV10": [1.6, 3.9, 5.5], "optB88-vdW": [3.5, 5.5, 6.8], "RPBE": [3.4, 5.4, 6.8], "range": [2.5, 2.0, 1.7], "range_without_RPBE": [2.5, 2.0, 1.7]}}}, "in_rev-vdW-DF2": {"apart": {"SiI2CH2CHCH2*": "C to 1 Si (×2); Si to 1 Si", "CH2CHCH2*": "C to 1 Si (×3)"}, "along_the_path": {"before": {"eV_against_the_top_on_the_structures_mesh": -0.08, "parting_C6–Si9_Å": 2.03, "bonded": "C to 1 Si; Si to 1 Ni and 1 Si"}, "top": {"eV_against_the_top_on_the_structures_mesh": 0.0, "parting_C6–Si9_Å": 2.47, "bonded": "C to 1 Si; Si to 1 Ni and 1 Si"}, "after": {"eV_against_the_top_on_the_structures_mesh": -0.67, "parting_C6–Si9_Å": 3.67, "bonded": "C to 1 Si; Si to 1 Ni and 2 Si; I to 1 Si"}}, "at_the_top": {"bonds_to_the_slab_Å": {"C1–Si(s)": [1.96], "Si9–Ni(s)": [2.36], "Si9–Si(s)": [2.49]}, "own_bonds_Å": {"C1–C4": 1.47, "C4–C6": 1.37, "Si9–I10": 2.58, "Si9–I11": 2.61}, "bader_charge_e": -0.56, "bader_charges_e": {"C1": -0.57, "C4": -0.01, "C6": -0.16, "Si9": 0.73, "I10": -0.38, "I11": -0.37}, "work_function_eV": {"clean": 4.74, "with_it": 4.69}, "d_band_centre_of_the_bonded_atoms_when_clean_eV": -2.67, "largest_move_of_a_slab_atom_Å": 0.11, "wavenumbers_cm-1": "137i 22 32 37 55 59 84 103 115 154 185 250 292 306 396 468 719 753 878 900 979 1012 1060 1178 1263 1358 1399 1515 2925 2989 3020 3045 3105", "structure_Å": "C1 0.00 0.00 1.99; H2 -0.29 1.03 2.24; H3 -0.83 -0.69 2.24; C4 1.26 -0.37 2.65; H5 1.98 0.44 2.82; C6 1.60 -1.64 3.05; H7 0.88 -2.45 2.97; H8 2.37 -1.75 3.82; Si9 3.48 -2.49 1.70; I10 3.88 -4.74 2.90; I11 5.19 -0.99 3.00; Si(s) 0.02 0.01 0.03; Ni(s) 3.85 -2.21 -0.62; Si(s) 1.83 -3.35 0.05"}}, "notes": ["SiI2* has no energy, as it relaxed to SiI* + I*.", "Past the top further bonds part, to give CH2CHCH2* + SiI* + I*, so the path doesn't end at the equation's products, and any backward rate follows only from detailed balance."], "run_times": ["a search for a fragment's poses with the learned potential PET-MAD (119 atoms): 994 s on 16 vCPUs (Intel Xeon).", "a search for a step's saddles with the learned potential PET-MAD (119 atoms): 1,064 s on 16 vCPUs (AMD EPYC).", "rev-vdW-DF2 search for a saddle and its ends in our DFT code, with the learned potential PET-MAD choosing the steps, 2 runs (119 atoms): 726 to 968 s each on 16 vCPUs (Intel Xeon).", "rev-vdW-DF2 relaxation of a slab in our DFT code (108 atoms): 33 s on 16 vCPUs (AMD EPYC).", "rev-vdW-DF2 single point on a slab in our DFT code, with a search for lower electronic states, 3 runs (108 to 119 atoms): 26 to 1,196 s each on 16 vCPUs (AMD EPYC, Intel Xeon).", "r²SCAN+rVV10 single point on a slab in our DFT code, with a search for lower electronic states, 2 runs (108 to 119 atoms): 128 to 258 s each on 16 vCPUs (AMD EPYC, Intel Xeon).", "optB88-vdW single point on a slab in our DFT code, with a search for lower electronic states, 2 runs (108 to 119 atoms): 47 to 372 s each on 16 vCPUs (AMD EPYC, Intel Xeon).", "RPBE single point on a slab in our DFT code, with a search for lower electronic states, 2 runs (108 to 119 atoms): 45 to 53 s each on 16 vCPUs (AMD EPYC).", "searches for saddles and their ends with a learned potential, and not DFT (119 atoms): 8 s on one shared H100.", "rev-vdW-DF2 force constants of an adsorbate by finite differences in our DFT code, 2 runs (119 atoms): 582 to 1,018 s each on 16 vCPUs (AMD EPYC, Intel Xeon)."]}